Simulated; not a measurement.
{"material": "amorphous Si₆₄Ti₂₅Al₁₁ oxide", "family": "silicate glasses and oxynitrides", "design": {"base": "Si", "second": "Ti", "second_percent": 25, "third": "Al", "third_percent": 11, "fourth": null, "fourth_percent": 0, "nitrogen": 0}, "nominal_atomic_percent": {"Al": 3.74, "O": 66.04, "Si": 21.73, "Ti": 8.49}, "method": "One cell of this glass, which learned potentials quenched from the melt and DFT then relaxed. One cell's values scatter about the glass's. Springs kept the hot anions from pairing. So fast a quench leaves more disorder than a real glass has, and the composition may really crystallise or unmix. VASP then calculated the cells in r²SCAN+rVV10 at one k-point, without spin. A cell counts as relaxed if no force is over 0.15 eV/Å. A learned potential proposes how the ions follow a strain or a field, and directions in which it slides are pinned. That can leave one cell's modulus a fifth too high. The moduli are Voigt's averages, an upper bound. Neighbours are counted within 1.32 times the cation's usual distance to its three nearest anions, and their means are over the cations. The mean bond length averages each kind of bond's median. The formation energy is from the elements' crystals and molecules, whose runs had their own cutoff and k-meshes, with no correction. The electrons' responses are plain r²SCAN's. The spectrum is of independent electrons on a finer mesh, with the empty bands raised by HSE06's shift. Tauc's line is fitted where α is 30,000 to 200,000 per cm, and no gap is given where it ends well below the cells' lowest transitions. The index is at 633 nm, from ε∞ in a finite field, with that spectrum's dispersion.", "check_against_measurements": {"summary": "Against measurements on dense films and bulk glasses of oxides and oxynitrides, this method's mean error, and its root-mean-square error in a change, were: density 1% low and 5% (45 cases); Young's modulus 18% low and 21% (29 cases); index 1% high and 3% (34 cases); dielectric constant κ 3% low and 37% (76 cases); Tauc gap 13% low and 23% (31 cases, and 1 with no value). Over amorphous materials of all sorts, they were 1% high and 2% for 50 bond lengths, and 1% high and 13% for 53 coordination numbers. No formation energy or thermal conductivity was compared.", "properties": {"density": {"bar": "met", "least_change_taken_as_resolved": "12%"}, "Young's modulus": {"bar": "missed, with an error in a change of 21% (23% among films), against a bar of 11% and 64% for predicting no change", "least_change_taken_as_resolved": "26%"}, "refractive index": {"bar": "missed, with an error in a change of 4.1% among films, against a bar of 3.5% and 19% for predicting no change", "least_change_taken_as_resolved": "7%"}, "dielectric constant κ": {"bar": "missed, with an error in a change of 37% (45% among films), against a bar of 15% and 90% for predicting no change", "least_change_taken_as_resolved": "45%"}, "Tauc gap": {"bar": "missed, with an error in a change of 23%, against a bar of 9% and 39% for predicting no change", "least_change_taken_as_resolved": "26%"}, "mean bond length": {"bar": "missed, with an error in a change of 2.7% among films, against a bar of 2% and 22% for predicting no change", "least_change_taken_as_resolved": "4%"}, "mean coordination number": {"bar": "missed, with an error in a change of 13% (15% among films), against a bar of 10% and 69% for predicting no change", "least_change_taken_as_resolved": "17%"}}}, "atoms_in_the_cell": {"Al": 4, "O": 66, "Si": 22, "Ti": 8}, "density_g_per_cm3": 2.653, "youngs_modulus_gpa": 82.699, "mean_coordination": 4.235, "mean_bond_length_angstrom": 1.71, "formation_energy_ev_per_atom": -3.042, "static_dielectric_constant": 6.385, "refractive_index": 1.674, "tauc_gap_ev": 4.531, "bulk_modulus_gpa": 45.793, "shear_modulus_gpa": 34.486, "electronic_dielectric_constant": 2.73, "hse06_gap_between_levels_at_gamma_ev": 4.235, "failures": [], "structure_from_the_learned_potential": {"cubic_cell_side_angstrom": 11.079, "positions_angstrom": {"Al": [[3.236, 8.728, 1.25], [9.117, 0.072, 2.013], [9.082, 10.003, 10.381], [2.725, 4.765, 8.564]], "O": [[2.833, 4.471, 6.8], [7.323, 3.018, 1.877], [8.175, 0.379, 3.387], [6.031, 7.723, 6.77], [1.284, 0.867, 5.45], [4.117, 5.288, 2.797], [0.548, 3.502, 5.419], [10.072, 10.239, 5.314], [6.268, 8.558, 10.612], [3.663, 1.096, 2.624], [2.364, 2.229, 0.633], [10.289, 6.899, 1.608], [1.449, 9.343, 4.295], [3.13, 3.304, 9.42], [3.211, 10.783, 8.559], [1.153, 5.553, 8.183], [8.454, 0.075, 9.283], [6.121, 0.699, 1.498], [1.288, 7.141, 6.145], [1.89, 10.787, 1.269], [3.079, 9.246, 10.688], [4.621, 9.877, 1.731], [9.056, 2.951, 6.12], [3.298, 6.147, 9.445], [7.83, 6.547, 8.538], [4.236, 8.45, 8.424], [10.44, 7.195, 8.231], [0.695, 6.705, 10.502], [7.545, 9.44, 4.915], [5.778, 0.458, 9.136], [5.68, 5.799, 10.392], [9.49, 7.739, 4.798], [1.277, 8.43, 1.351], [7.525, 0.736, 5.868], [6.409, 7.951, 2.18], [8.036, 6.282, 0.498], [1.636, 8.406, 8.667], [8.75, 8.411, 9.797], [8.736, 8.759, 7.133], [7.318, 2.012, 10.576], [7.662, 5.978, 5.689], [10.071, 5.269, 5.138], [5.497, 6.695, 4.501], [1.979, 3.604, 3.053], [2.157, 5.848, 4.376], [5.18, 10.345, 6.885], [5.288, 5.116, 6.664], [10.646, 10.298, 2.448], [5.651, 11.042, 3.978], [9.543, 1.635, 1.399], [1.153, 1.28, 3.07], [10.745, 10.075, 10.925], [9.518, 3.1, 3.602], [3.471, 4.688, 0.458], [4.471, 1.852, 7.369], [8.428, 5.932, 3.147], [4.069, 7.176, 0.851], [8.229, 10.076, 0.9], [3.685, 8.461, 5.831], [4.958, 2.661, 0.355], [3.578, 2.729, 4.967], [6.37, 2.998, 5.684], [1.617, 5.91, 1.836], [3.397, 8.017, 3.075], [9.552, 4.342, 1.362], [7.46, 2.201, 8.003]], "Si": [[2.23, 1.194, 1.846], [4.967, 0.184, 2.54], [8.982, 9.07, 5.576], [6.422, 2.178, 0.803], [8.98, 2.981, 2.046], [4.612, 0.354, 7.991], [2.993, 9.23, 9.124], [9.05, 5.855, 1.646], [4.121, 5.998, 10.807], [8.857, 6.275, 4.667], [0.811, 7.022, 8.898], [3.482, 3.175, 10.981], [6.091, 6.309, 5.969], [2.518, 5.096, 2.925], [7.609, 2.253, 6.405], [0.52, 9.921, 1.162], [8.946, 7.726, 8.347], [4.822, 8.76, 6.962], [7.195, 10.974, 4.54], [10.014, 3.628, 5.033], [0.692, 6.896, 1.009], [7.271, 1.14, 9.209]], "Ti": [[4.898, 6.941, 2.848], [1.879, 2.399, 4.534], [6.453, 9.314, 1.082], [1.351, 5.364, 6.11], [0.443, 10.799, 4.356], [7.093, 6.906, 10.189], [4.665, 3.322, 6.291], [2.385, 7.88, 4.797]]}}, "structure_relaxed_by_dft": {"cubic_cell_side_angstrom": 11.066, "positions_angstrom": {"Al": [[3.234, 8.706, 1.256], [9.094, 0.061, 2.034], [9.05, 9.99, 10.378], [2.761, 4.754, 8.513]], "O": [[2.823, 4.431, 6.753], [7.308, 3.025, 1.903], [8.134, 0.39, 3.388], [6.035, 7.729, 6.768], [1.384, 0.843, 5.429], [4.143, 5.245, 2.783], [0.567, 3.477, 5.391], [10.075, 10.244, 5.3], [6.243, 8.532, 10.608], [3.611, 1.091, 2.646], [2.346, 2.225, 0.613], [10.278, 6.891, 1.594], [1.467, 9.331, 4.256], [3.162, 3.303, 9.388], [3.198, 10.791, 8.539], [1.193, 5.554, 8.146], [8.411, 0.08, 9.291], [6.069, 0.716, 1.509], [1.268, 7.132, 6.109], [1.859, 10.791, 1.274], [3.07, 9.252, 10.686], [4.595, 9.86, 1.752], [9.072, 2.939, 6.126], [3.321, 6.144, 9.396], [7.821, 6.525, 8.52], [4.251, 8.469, 8.433], [10.435, 7.16, 8.257], [0.747, 6.679, 10.496], [7.535, 9.439, 4.921], [5.746, 0.486, 9.129], [5.67, 5.754, 10.395], [9.486, 7.735, 4.769], [1.284, 8.42, 1.364], [7.49, 0.753, 5.876], [6.394, 7.947, 2.192], [8.012, 6.298, 0.502], [1.647, 8.399, 8.65], [8.72, 8.406, 9.777], [8.757, 8.73, 7.116], [7.282, 2.026, 10.583], [7.658, 5.973, 5.685], [10.067, 5.255, 5.116], [5.478, 6.676, 4.513], [2.008, 3.564, 3.021], [2.182, 5.806, 4.379], [5.172, 10.348, 6.864], [5.271, 5.127, 6.69], [10.619, 10.267, 2.46], [5.617, 11.032, 3.992], [9.524, 1.617, 1.403], [1.103, 1.296, 3.076], [10.717, 10.03, 10.915], [9.518, 3.085, 3.595], [3.406, 4.699, 0.444], [4.469, 1.86, 7.321], [8.406, 5.919, 3.138], [4.054, 7.163, 0.84], [8.201, 10.068, 0.908], [3.677, 8.446, 5.837], [4.936, 2.704, 0.396], [3.651, 2.74, 4.901], [6.403, 3.051, 5.658], [1.609, 5.901, 1.872], [3.399, 7.971, 3.072], [9.533, 4.335, 1.351], [7.435, 2.226, 8.005]], "Si": [[2.185, 1.216, 1.847], [4.926, 0.188, 2.556], [8.984, 9.066, 5.559], [6.394, 2.196, 0.829], [8.968, 2.972, 2.045], [4.599, 0.373, 7.966], [2.992, 9.241, 9.12], [9.034, 5.851, 1.638], [4.108, 5.988, 10.783], [8.849, 6.268, 4.654], [0.838, 7.008, 8.889], [3.465, 3.18, 10.963], [6.092, 6.308, 5.98], [2.54, 5.065, 2.914], [7.607, 2.27, 6.406], [0.508, 9.901, 1.171], [8.942, 7.703, 8.34], [4.822, 8.762, 6.959], [7.163, 10.971, 4.549], [10.019, 3.609, 5.022], [0.706, 6.883, 1.016], [7.241, 1.161, 9.211]], "Ti": [[4.904, 6.91, 2.856], [1.934, 2.385, 4.531], [6.426, 9.305, 1.085], [1.352, 5.343, 6.079], [0.469, 10.787, 4.354], [7.062, 6.878, 10.164], [4.692, 3.332, 6.254], [2.384, 7.858, 4.793]]}}, "run_times": ["melt and quench on the learned potential PET-MAD-S 1.6 (with VASP's single points, to correct its pressure), 6 runs (100 to 103 atoms): 3,034 to 3,644 s each on 4 vCPUs (Intel Xeon).", "r²SCAN+rVV10 relaxation in VASP, 6 runs (100 to 103 atoms): 368 to 3,049 s each on 16 vCPUs (AMD EPYC).", "r²SCAN response to a field in VASP, 4 runs (100 to 103 atoms): 1,483 to 2,791 s each on 16 vCPUs (AMD EPYC).", "r²SCAN response to a field in VASP (again, by damped steps, as the Born charges had missed their sum rule), 3 runs (100 to 103 atoms): 1,230 to 3,230 s each on 16 vCPUs (AMD EPYC, Intel Xeon).", "r²SCAN+rVV10 force constants in VASP, 4 runs (100 to 103 atoms): 491 to 1,132 s each on 16 vCPUs (AMD EPYC, Intel Xeon).", "r²SCAN+rVV10 elastic constants in VASP, 6 runs (100 to 103 atoms): 1,077 to 2,987 s each on 16 vCPUs (AMD EPYC, Intel Xeon).", "HSE06 levels in VASP, 4 runs (100 to 103 atoms): 187 to 316 s each on 16 vCPUs (AMD EPYC).", "r²SCAN optical spectrum in VASP, 4 runs (100 to 103 atoms): 395 to 961 s each on 16 vCPUs (AMD EPYC, Intel Xeon)."]}